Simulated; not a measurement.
{"formula": "BaAl3Ge", "space_group": "I4mm", "property": "Bader charges", "method": {"name": "r²SCAN, with Bader's analysis of the density", "program": "our DFT code", "known_error": "In our tests on over 100 crystals, our DFT code's and VASP's mean charges of an element differed by 0.01 e in the median, and by about 0.3 e at most, in perchlorates, where our DFT code's match a calculation with all the electrons."}, "notes": ["Sites are numbered by element in the order of the structure's list, and are given only where an element's atoms differ by 0.05 e or more.", "A Bader charge is not an oxidation state: in a salt it's usually smaller, and in an alloy it also counts how the atoms share the space.", "Our own script averages the atoms' charges, and gives any maximum of the density on a bond between two like atoms of a non-metal or metalloid to those atoms.", "Electrons between the atoms, as in an electride, count as an atom's unless the density has a maximum there."], "structure": {"cell": {"a": 4.597, "c": 10.909}, "sites": [["Ba", "2a", 0, 0, 0], ["Al", "2a", 0, 0, 0.3719], ["Al", "4b", 0, 0.5, 0.2472], ["Ge", "2a", 0, 0, 0.6182]], "relaxed_in": "r²SCAN", "starting_structure": "a calculated one from the Alexandria database"}, "values": {"mean_charges_e": {"Ba": 1.16, "Al": 0.28, "Ge": -2.0}, "charges_of_unlike_sites_e": {"Al1": 0.0, "Al2": 0.42}, "mean_basin_volumes_Å3": {"Ba": 26.4, "Al": 18.7, "Ge": 32.9}}, "ground_state": {"method": "r²SCAN", "program": "our DFT code", "energy_above_hull_meV_per_atom": 62, "magnetic_order": "none"}, "run_times": {"this_property": ["Our DFT code, r²SCAN single point with Bader charges (5 atoms, 864 k-points): 18 s on 4 vCPUs (AMD EPYC)."]}}